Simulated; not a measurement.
{"formula": "La2NiZn3Ga4", "space_group": "P-4m2", "property": "relaxed structure and formation energy", "method": {"name": "r²SCAN", "program": "dft", "known_error": "On alloys and other crystals with few anions or none in our tests, it missed measured formation enthalpies by 0.05 eV per atom and volumes by 1.5% on average. Its competing phases and elements may have used any of our builds. Put on one zero, their energies agreed within 0.13 meV per atom in nine of ten, but about one magnetic run in fifty ended in another state."}, "notes": ["A learned potential took the relaxation's first steps, and DFT finished it. No distortion of lower symmetry was looked for, except any that an order of spins or orbitals brings, so the crystal may be unstable against one.", "The hull is built from a list of measured and predicted phases of these elements, in the same method. Most of those were relaxed by a learned potential and then loosely by DFT, which in a few left the potential's cell as it was.", "In our tests the cohesive energies of 22 transition metals missed by 0.4 eV per atom on average, and a compound carries its elements' errors in proportion.", "The states at the Fermi level are averaged over about 0.1 eV.", "A label such as Zn1 counts that element's sites, in the structure's order.", "Our list of phases has no other structure of this formula, so none was compared."], "values": {"formation_energy_eV_per_atom": -0.546, "energy_above_hull_meV_per_atom": 45, "cohesive_energy_eV_per_atom": 3.38, "band_gap_eV": 0.0, "states_at_fermi_level_per_eV_per_atom": 0.43, "unenhanced_sommerfeld_coefficient_mJ_per_K2_per_mol_of_atoms": 1.02, "density_g_per_cm3": 7.1, "volume_Å3_per_atom": 18.98, "magnetic_order": "none", "dimensions_of_bonding": 3, "is_polar": false, "nearest_neighbours_Å": {"Ni–Ga": 2.47, "Zn–Ga": 2.47, "La–Zn": 3.28}, "neighbours": {"La": "6 Zn (4 at 3.28 and 2 at 3.29 Å), 8 Ga (4 at 3.28 and 4 at 3.42 Å) and 2 Ni at 3.29 Å", "Ni": "4 Ga at 2.47 Å, 4 Zn at 3.03 Å and 4 La at 3.29 Å", "Zn1": "4 Ga at 2.47 Å, 4 Ni at 3.03 Å and 4 La at 3.29 Å", "Zn2": "5 Ga (1 at 2.51 and 4 at 2.57 Å) and 4 La at 3.28 Å", "Ga1 and Ga2": "4 Zn at 2.57 Å, 4 Ga at 3.03 Å and 4 La at 3.42 Å [distorted cuboctahedron]", "Ga3": "2 Ni at 2.47 Å, 3 Zn (2 at 2.47 and 1 at 2.51 Å) and 4 La at 3.28 Å"}, "lowest_mixture_of_other_formulas": [{"formula": "LaZn2Ga2", "space_group": "I4/mmm", "share_of_atoms": 0.5, "formation_energy_eV_per_atom": -0.59, "structure_is_from": "Alexandria"}, {"formula": "LaGa2", "space_group": "P6/mmm", "share_of_atoms": 0.3, "formation_energy_eV_per_atom": -0.819, "structure_is_from": "the Materials Project"}, {"formula": "NiZn", "space_group": "P4/mmm", "share_of_atoms": 0.2, "formation_energy_eV_per_atom": -0.254, "structure_is_from": "the Materials Project"}], "energy_above_that_mixture_meV_per_atom": 45}, "structure": {"cell": {"a": 4.289, "c": 10.317}, "sites": [["La", "2g", 0, 0.5, 0.2412], ["Ni", "1a", 0, 0, 0], ["Zn", "1b", 0.5, 0.5, 0], ["Zn", "2g", 0, 0.5, 0.6377], ["Ga", "1c", 0.5, 0.5, 0.5], ["Ga", "1d", 0, 0, 0.5], ["Ga", "2g", 0, 0.5, 0.8809]], "relaxed_in": "r²SCAN", "before_relaxation": {"source": "a calculated one from the Alexandria database", "space_group": "P-4m2", "cell": {"a": 4.327, "c": 10.396}, "sites": [["La", "2g", 0, 0.5, 0.2417], ["Ni", "1a", 0, 0, 0], ["Zn", "1b", 0.5, 0.5, 0], ["Zn", "2g", 0, 0.5, 0.6375], ["Ga", "1c", 0.5, 0.5, 0.5], ["Ga", "1d", 0, 0, 0.5], ["Ga", "2g", 0, 0.5, 0.8799]]}}, "notes_on_the_results": {"notes": ["The formation energy is relative to double hcp La, ferromagnetic fcc Ni, hcp Zn and α-Ga.", "No lower state came from starting with parallel or opposed spins."]}, "run_times": {"relaxation_and_ground_state": ["The learned potential PET-OMat, first guess at the structure, which DFT may not use (10 atoms): 10 s on 4 vCPUs (AMD EPYC).", "r²SCAN single point, 9 runs (10 atoms): from 10 s (200 k-points, light settings) to 25 s (486 k-points) on 4 vCPUs (AMD EPYC), summing to 2.5 min.", "r²SCAN single point, 3 runs (20 atoms, spin-polarised, light settings): from 14 s (100 k-points) to 21 s (128 k-points) on 16 vCPUs (AMD EPYC), summing to 49 s.", "r²SCAN relaxation (10 atoms, 196 k-points, 5 steps): 27 s on 4 vCPUs (AMD EPYC).", "r²SCAN single point with band energies (10 atoms, 256 k-points, bands at 126 k-points): 13 s on 16 vCPUs (AMD EPYC).", "Together these used 29 vCPU-minutes."]}}